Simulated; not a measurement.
{"step": "AlF* + H* → Al* + HF*", "face": "Ir(111)", "about": "Part of a network of reactions for the thermal atomic layer deposition of Ir on itself. The slab was cut from the crystal at rev-vdW-DF2's lattice (a = 3.859 Å), and is 11.1 Å thick, with its lowest 67% of atoms held. In rev-vdW-DF2's tests of this slab with Cl, CO and an adatom, a finer k-mesh than the energies' moved an energy of adsorption by up to 0.02 eV (1.0%), a wider cell (where the site was the same) by 0.05 eV (2.3%), and more held layers by 0.06 eV (2.9%), where the percentages are of those energies' mean size.", "method": "Plane-wave PAW DFT in our DFT code. rev-vdW-DF2 made the structures and vibrations, from starts that learned potentials proposed, and r²SCAN+rVV10, optB88-vdW and RPBE are single points on those structures. optB88-vdW is close kin to rev-vdW-DF2, so their agreement shows little, and RPBE has no dispersion, so it binds large fragments too weakly. A star marks what is adsorbed. Each fragment is alone in its cell on a clean face, where a film that grows is crowded and rough. Energies are electronic, with no zero-point energy unless they say so. The slab is Ir96, with its lowest 64 atoms held, in a cell of 1.03 nm² by 27.5 Å, with a dipole correction. Its k-mesh is 2×2 shifted for structures and 3×3 shifted for energies, which are extrapolated from a Gaussian smearing of 0.2 eV. Each energy had a search for lower electronic states. rev-vdW-DF2's also tested for a magnet, and the other methods have spin only where it found one. Wavenumbers are with the slab held still, so by the reduced mass the stretch of a bond to one of its atoms is too low, by up to about half where that atom is much the lighter. Reactants and products are each at their lowest found, and apart, from runs that aren't among those timed here. Atoms count as bonded within 1.22 times the sum of their covalent radii plus 0.1 Å, and hollows of different stacking aren't told apart.", "search": "The learned potential PET-MAD began 18 scans and 40 guesses with the bonds half made, and refined the lowest, which it also tried at 24 other places. Another learned potential climbed from 32 copies of the lowest tops. DFT tried 3 of the lowest paths, and a lower one may exist. Moves between sites and conformers are taken to be faster than the step. One calculator jumped between all these structures, which is the likely cause of any warning on its trajectory's energy.", "known_errors": ["Against 15 barriers of small molecules on Ru, Rh, Ir and NiAl, derived from measurements (three are those of functionals that match molecular beams, one of them RPBE), the mean absolute error was 0.41 eV (46% of the mean size) in rev-vdW-DF2, 0.50 (55%) in r²SCAN+rVV10, 0.35 (39%) in optB88-vdW and 0.16 (18%) in RPBE. On average rev-vdW-DF2 put the 7 from the gas 0.56 eV (77%) too low, the 5 splittings on the surface 0.29 eV (31%) too low and the 3 recombinations 0.28 eV (22%) too high. In rev-vdW-DF2, 29 differences between them of over 0.2 eV (0.87 on average) were 58% off, and 86% had the right sign. So rev-vdW-DF2 missed our pass mark (0.2 eV and 25%, with differences under 50% off and 85% right in sign). RPBE met it. Trends between faces are barely tested. No measured case had a halogen, a precursor or a large ligand, or was on Mo or a silicide.", "In all 26 whole reactions that were checked against tabulated enthalpies (of metal halides, carbonyls and RuO₄), all four methods put the way from the gaseous precursor to the film too far uphill, by a mean 1.6 to 1.9 eV a molecule (47% to 57% of the mean size). Their spread doesn't show this error, and how it's shared among the steps is unknown.", "A random 162 steps were searched again on PET-MAD alone, about three times as hard and from another seed. In rev-vdW-DF2 its top was over 0.1 eV lower (about 14% of a typical barrier) in 24, and that much higher in 11. Only 10 of the lower ones were converged saddles that lead to the products, and those were at most 0.5 eV lower.", "As a test of the program alone, VASP made r²SCAN+rVV10 single points on the same structures for 1099 steps of smaller fragments without spin. Its barriers differed from our DFT code's by a mean 0.004 eV (0.6% of their mean size), and by at most 0.03."], "outcome": "In DFT a rough band between a minimum of the reactants and one of the products showed no saddle above both, so the top is the highest minimum on it.", "top_above_the_reactants_eV": {"rev-vdW-DF2": 2.35, "r²SCAN+rVV10": 2.6, "optB88-vdW": 2.4, "RPBE": 2.33, "range": "0.27 eV, 11% of their mean size (0.25 eV without RPBE)"}, "reaction_energy_eV": {"rev-vdW-DF2": 2.42, "r²SCAN+rVV10": 2.66, "optB88-vdW": 2.47, "RPBE": 2.39, "range": "0.27 eV, 11% of their mean size (0.24 eV without RPBE)", "signs": "agree"}, "rates": {"about": "By transition-state theory, at kT/h over the highest in free energy of the top and the two sides, with no tunnelling, diffusion or count of equivalent paths. Where two fragments meet, a constant is per site, and is to be multiplied by both coverages. The adsorbate's atoms vibrate harmonically on a rigid slab, with imaginary modes and those under 50 cm⁻¹ raised to that, which understates the entropy of what is loosely bound.", "°C": [200, 300, 400], "forward": {"rev-vdW-DF2_zero_point_change_to_the_top_eV": 0.03, "rev-vdW-DF2_prefactor_over_the_top_at_300_°C_per_s": "1.8e+14", "log10_rate_constant_per_s": {"rev-vdW-DF2": [-11.8, -7.1, -3.8], "r²SCAN+rVV10": [-14.4, -9.2, -5.6], "optB88-vdW": [-12.3, -7.5, -4.1], "RPBE": [-11.5, -6.8, -3.6], "range": [2.9, 2.4, 2.0], "range_without_RPBE": [2.6, 2.1, 1.8]}}, "backward": "In every method its free energy only falls, so it's at the theory's ceiling of kT/h, about 1e13 per s."}, "in_rev-vdW-DF2": {"apart": {"AlF*": "Al to 3 Ir", "H*": "H to 1 Ir", "Al*": "Al to 3 Ir", "HF*": "no bond to the slab"}, "along_the_path": {"before": {"eV_against_the_top_on_the_structures_mesh": -2.42, "parting_Al1–F2_Å": 1.65, "forming_F2–H3_Å": 2.85, "bonded": "Al to 3 Ir; H to 1 Ir"}, "top": {"eV_against_the_top_on_the_structures_mesh": 0.0, "parting_Al1–F2_Å": 4.66, "forming_F2–H3_Å": 0.95, "bonded": "Al to 3 Ir"}, "after": {"eV_against_the_top_on_the_structures_mesh": 0.0, "parting_Al1–F2_Å": 4.66, "forming_F2–H3_Å": 0.95, "bonded": "Al to 3 Ir"}}, "at_the_top": {"bonds_to_the_slab_Å": {"Al1–Ir(s)": [2.45, 2.46, 2.46]}, "own_bonds_Å": {"F2–H3": 0.95}, "bader_charge_e": 1.31, "bader_charges_e": {"Al1": 1.39, "F2": -0.72, "H3": 0.65}, "work_function_eV": {"clean": 5.75, "with_it": 5.73}, "d_band_centre_of_the_bonded_atoms_when_clean_eV": -2.13, "largest_move_of_a_slab_atom_Å": 0.1, "wavenumbers_cm-1": "15 29 90 177 183 251 258 315 3577", "structure_Å": "Al1 0.00 0.00 1.86; F2 3.85 -2.22 3.25; H3 3.95 -2.29 2.31; Ir(s) -1.45 -0.81 0.05; Ir(s) 1.42 -0.82 0.04; Ir(s) -0.02 1.67 0.05"}}, "notes": ["In rev-vdW-DF2, r²SCAN+rVV10, optB88-vdW, RPBE the top lies below the reactants or the products, so the barrier is only the rise to the higher of those."], "notes_on_the_results": {"doubts": ["The minimum just before the top, with the reactants side by side, lies 0.10 eV below them apart, so the barrier from there is that much higher."]}, "run_times": ["a search for a fragment's poses with the learned potential PET-MAD (98 atoms): 132 s on 16 vCPUs (AMD EPYC).", "a search for a step's saddles with the learned potential PET-MAD (99 atoms): 3,069 s on 16 vCPUs (Intel Xeon).", "rev-vdW-DF2 search for a saddle and its ends in our DFT code, with the learned potential PET-MAD choosing the steps (99 atoms): 3,169 s on 16 vCPUs (AMD EPYC).", "rev-vdW-DF2 relaxation of a slab in our DFT code (96 atoms): 58 s on 16 vCPUs (AMD EPYC).", "rev-vdW-DF2 single point on a slab in our DFT code, with a search for lower electronic states, 3 runs (96 to 99 atoms): 30 to 981 s each on 16 vCPUs (AMD EPYC, Intel Xeon).", "r²SCAN+rVV10 single point on a slab in our DFT code, with a search for lower electronic states, 2 runs (96 to 99 atoms): 206 to 227 s each on 16 vCPUs (AMD EPYC).", "optB88-vdW single point on a slab in our DFT code, with a search for lower electronic states, 2 runs (96 to 99 atoms): 52 to 74 s each on 16 vCPUs (AMD EPYC).", "RPBE single point on a slab in our DFT code, with a search for lower electronic states, 2 runs (96 to 99 atoms): 39 to 64 s each on 16 vCPUs (AMD EPYC, Intel Xeon).", "searches for saddles and their ends with a learned potential, and not DFT (99 atoms): 13 s on one shared H100.", "rev-vdW-DF2 force constants of an adsorbate by finite differences in our DFT code (99 atoms): 1,079 s on 16 vCPUs (Intel Xeon)."]}